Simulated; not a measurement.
{"fragment": "Ir(C2H4)", "formula": "IrC2H4", "face": "Ir(100)", "about": "Part of a network of reactions for the thermal atomic layer deposition of Ir on itself. The slab was cut from the crystal at rev-vdW-DF2's lattice (a = 3.859 Å), and is 7.7 Å thick, with its lowest 60% of atoms held. In rev-vdW-DF2 its surface energy is 22% above that of the lowest face that was tried, (111). In rev-vdW-DF2's tests of this slab with Cl, CO and an adatom, a finer k-mesh than the energies' moved an energy of adsorption by up to 0.009 eV (0.5%), a wider cell (where the site was the same) by 0.02 eV (0.9%), and more held layers by 0.06 eV (3.3%), where the percentages are of those energies' mean size. This face is as it was cut. A real clean Ir(100) takes on a denser, nearly hexagonal top layer, which many adsorbates undo, and which wasn't calculated.", "method": "Plane-wave PAW DFT. rev-vdW-DF2 made the structures and vibrations, from starts that learned potentials proposed, and r²SCAN+rVV10, optB88-vdW and RPBE are single points on those structures. optB88-vdW is close kin to rev-vdW-DF2, so their agreement shows little, and RPBE has no dispersion, so it binds large fragments too weakly. A star marks what is adsorbed. Each fragment is alone in its cell on a clean face, where a film that grows is crowded and rough. Energies are electronic, with no zero-point energy unless they say so. The slab is Ir80, with its lowest 48 atoms held, in a cell of 1.19 nm² by 25 Å, with a dipole correction. Its k-mesh is 2×2 shifted for structures and 3×3 shifted for energies, which are extrapolated from a Gaussian smearing of 0.2 eV. Each energy had a search for lower electronic states. rev-vdW-DF2's also tested for a magnet, and the other methods have spin only where it found one. Free molecules and solids were relaxed in rev-vdW-DF2 too, in cells and meshes of their own, and each method has one cutoff for them and the slab. Atoms count as bonded within 1.22 times the sum of their covalent radii plus 0.1 Å, and hollows of different stacking aren't told apart. Wavenumbers are with the slab held still, so by the reduced mass the stretch of a bond to one of its atoms is too low, by up to about half where that atom is much the lighter.", "search": "The learned potential PET-MAD relaxed 112 starts, which were made by docking it at random sites. It then tried 64 changes to the lowest. Another learned potential relaxed 144 more starts. DFT relaxed 5 of the proposed structures.", "known_errors": ["Against 9 binding energies of H, O and small molecules on Ru, Rh and Ir, derived from measurements, the mean absolute error was 0.33 eV (29% of the mean size) in rev-vdW-DF2, 0.49 (43%) in r²SCAN+rVV10, 0.33 (29%) in optB88-vdW and 0.29 (25%) in RPBE. In rev-vdW-DF2, all of them were too strong. RPBE's error is mostly that of NH₃ and two alkanes, which it binds too weakly or not at all. In rev-vdW-DF2, 7 differences between them of over 0.2 eV (0.61 on average) were 25% off, and 100% had the right sign. So rev-vdW-DF2 missed our pass mark (0.2 eV and 25%, with differences under 50% off and 85% right in sign). Trends between faces are barely tested. No measured case had a halogen, a precursor or a large ligand, or was on Mo or a compound.", "In all 26 whole reactions that were checked against tabulated enthalpies (of metal halides, carbonyls and RuO₄), all four methods put the way from the gaseous precursor to the film too far uphill, by a mean 1.6 to 1.9 eV a molecule (47% to 57% of the mean size). Their spread doesn't show this error, and how it's shared among the steps is unknown.", "A random 75 early fragments were searched again, about three times as hard and from another seed. In rev-vdW-DF2 that found a state over 0.1 eV lower (3% of a mean formation energy) in 6 of them, by at most 0.8 eV. The larger ones among them had had about 50 to 65 starts on PET-MAD, where later ones have 112."], "first_starts_that_became_something_else_on_PET-MAD": {"IrH(CH2CH)*": 3, "Ir(CH2CH)* + H*": 3, "IrH(CH2C)* + H*": 2, "IrH2(CH2C)*": 2, "others": 5}, "formation_energy_eV": {"reaction": "Ir(solid) + 2 CH4(g) → Ir(C2H4)* + 2 H2(g)", "rev-vdW-DF2": 1.27, "r²SCAN+rVV10": 1.32, "optB88-vdW": 1.19, "RPBE": 1.69, "range": "0.50 eV, 37% of their mean size (0.13 eV without RPBE)", "signs": "agree"}, "in_rev-vdW-DF2": {"bonded": "Ir to 4 Ir", "bonds_to_the_slab_Å": {"Ir1–Ir(s)": [2.52, 2.52, 2.63, 2.63]}, "own_bonds_Å": {"Ir1–C2": 2.1, "C2–H3": 1.09, "C2–H4": 1.09, "Ir1–C5": 2.16, "C2–C5": 1.43, "C5–H6": 1.09, "C5–H7": 1.09}, "bader_charge_e": 0.09, "bader_charges_e": {"Ir1": 0.12, "C2": -0.14, "H3": 0.05, "H4": 0.05, "C5": -0.11, "H6": 0.05, "H7": 0.05}, "work_function_eV": {"clean": 5.81, "with_it": 5.13}, "d_band_centre_of_the_bonded_atoms_when_clean_eV": -2.02, "largest_move_of_a_slab_atom_Å": 0.08, "wavenumbers_cm-1": "50 68 96 120 135 138 400 472 645 769 831 925 940 1169 1174 1399 1456 2998 3027 3074 3112", "poses_and_their_eV_above_it_on_the_structures_mesh": [["Ir to 4 Ir", 0.0], ["Ir to 4 Ir; C to 1 Ir", 0.31]], "structure_Å": "Ir1 0.00 0.00 1.73; C2 -0.01 0.24 3.81; H3 -0.93 -0.18 4.22; H4 0.92 -0.17 4.23; C5 -0.01 1.55 3.24; H6 0.90 2.14 3.19; H7 -0.94 2.13 3.18; Ir(s) -1.40 -1.29 0.07; Ir(s) -1.38 1.48 0.04; Ir(s) 1.40 -1.29 0.07; Ir(s) 1.38 1.48 0.04"}, "run_times": ["a search for a fragment's poses with the learned potential PET-MAD (87 atoms): 1,195 s on 16 vCPUs (Intel Xeon).", "relaxations with a learned potential, and not DFT (87 atoms): 17 s on one shared H100.", "rev-vdW-DF2 relaxation of a slab, 6 runs (80 to 87 atoms): 58 to 516 s each on 16 vCPUs (AMD EPYC, Intel Xeon).", "rev-vdW-DF2 single point on a slab, with a search for lower electronic states, 3 runs (80 to 87 atoms): 29 to 668 s each on 16 vCPUs (AMD EPYC, Intel Xeon).", "r²SCAN+rVV10 single point on a slab, with a search for lower electronic states, 2 runs (80 to 87 atoms): 193 to 564 s each on 16 vCPUs (AMD EPYC, Intel Xeon).", "optB88-vdW single point on a slab, with a search for lower electronic states, 2 runs (80 to 87 atoms): 49 to 94 s each on 16 vCPUs (AMD EPYC, Intel Xeon).", "RPBE single point on a slab, with a search for lower electronic states, 2 runs (80 to 87 atoms): 56 to 193 s each on 16 vCPUs (AMD EPYC, Intel Xeon).", "rev-vdW-DF2 force constants of an adsorbate by finite differences in the DFT code, 2 runs (87 atoms): 442 to 776 s each on 16 vCPUs (AMD EPYC)."]}